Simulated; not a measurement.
{"series": "The residual resistivity of NiSi (MnP type) as it loses its order", "what_changes": "the long-range chemical order, and lastly the lattice", "about": "These values are gathered from the members' own records, and the series may have further members that aren't given here. A pair of members is compared in the methods that have both. The methods disagree on it if two put it in opposite orders, each by more than any stated margin, and it's otherwise too close to tell if one is within that margin. Signs are counted likewise. A percentage is null where the mean size is within the margin. Agreement between methods doesn't show that they're right.", "quantities": [{"quantity": "the residual resistivity, in µΩ·cm", "methods_and_checks": [{"for": ["an order of 0.90", "an order of 0.75", "an order of 0.50"], "about": "The Kubo–Greenwood formula on plane-wave DFT in VASP, with our own extrapolation from an added scattering rate η to none, in three random supercells of about 200 sites, with their atoms at rest after relaxations by a learned potential and then PBEsol. The cells' scatter leaves a value unsure by several per cent or more, in all the methods alike, so close members' order is unsure. We didn't calculate whether a crystal would hold so much disorder. We compared about 680 of our results with about 3 defects for each 100 sites, in PBEsol, with the dilute limit by another method and program, which they needn't match exactly. In hosts with ample carriers, about 530 defects with no spin gave a median of 0.99 times that limit, with four fifths between 0.78 and 1.22 times, and all between 0.3 and 2.5. Another 70 weak scatterers, whose limit is under 5 µΩ·cm, gave 0.8 to 2.3 times, and 34 that were run with spin 0.2 to 1.9. In semimetals and other hosts with few carriers, 46 gave 0.1 to 3.3 times. That leaves out the cases that we call unresolved and ten whose guests lay in another place, and no larger amount was compared. The functionals share these errors, so their spread is no bound on them. This method narrowly passed its lab check on crystals. r²SCAN (or PBEsol, for three with moments) was off by a factor of 1.32 on average, where our limit for passing is 1.35, against the measured residual resistivities of 21 crystals with 2 to 26% of vacancies or solutes. It gave 0.6 to 1.3 times the measured value, but 3.5 times for one nitride whose perfect crystal is unstable. It put in the right order all ten pairs that differ only in amount, and whose measured values differ by over 20%. None had interstitials or exchanged atoms, and none was of NiAl, TiN, Ru, Mo, Rh or Ir."}, {"for": ["amorphous"], "about": "The Kubo–Greenwood formula on plane-wave DFT in VASP, with our own extrapolation from an added scattering rate η to none, in three glasses of about 140 atoms that a learned potential quenched, with their atoms at rest after relaxations by a learned potential and then PBEsol. The cells' scatter leaves a value unsure by several per cent or more, in all the methods alike, so close members' order is unsure. We haven't tested the size of the glass's cell, or the speed of its quench. This method missed its lab check on glasses. r²SCAN (or PBEsol, for one with moments) was off by a factor of 1.5 on average, where our limit for passing is 1.35, against the measured resistivities of 14 amorphous alloys of transition metals with Si, Al or N. It was too low for 12 of them, and sevenfold too low for the richest in Si. It also put two of Ti with Si in the wrong order, among three pairs that differ only in composition. All were of two elements, only one had N, and none had Cu, Ru, Rh, Ir, B, C, O or two transition metals."}], "members": [{"member": "an order of 0.90", "r²SCAN": 61.1, "PBEsol": 59.3, "LDA": 58.6}, {"member": "an order of 0.75", "note": "In the relaxation up to 13% of a cell's atoms on sites moved by over 0.6 Å, so the lattice has partly rebuilt itself, and the name says only how it began. A cell changed its shape by 10%, which a film's surroundings might not allow. A relaxation stopped early, with forces of up to 0.13 eV/Å and pressures of up to 0.7 GPa.", "r²SCAN": 109.0, "PBEsol": 104.0, "LDA": 102.0}, {"member": "an order of 0.50", "note": "In the relaxation up to 66% of a cell's atoms on sites moved by over 0.6 Å, so the lattice has partly rebuilt itself, and the name says only how it began. A cell changed its shape by 16%, which a film's surroundings might not allow.", "r²SCAN": 163.0, "PBEsol": 153.0, "LDA": 150.0}, {"member": "amorphous", "r²SCAN": 171.0, "PBEsol": 161.0, "LDA": 158.0}], "agreement": {"margin": 2.0, "all methods": {"on_each_member's_sign": {"agree": 4, "disagree": 0}, "on_each_pair's_order": {"agree": 6, "disagree": 0}}, "PBEsol against r²SCAN": {"on_each_member's_sign": {"agree": 4, "disagree": 0}, "on_each_pair's_order": {"agree": 6, "disagree": 0}, "mean_difference": -6.7, "mean_absolute_difference_as_percent_of_the_mean_size": 5.3, "mean_absolute_difference_in_changes_between_members_as_percent_of_their_mean_size": 7.7}, "LDA against r²SCAN": {"on_each_member's_sign": {"agree": 4, "disagree": 0}, "on_each_pair's_order": {"agree": 6, "disagree": 0}, "mean_difference": -8.88, "mean_absolute_difference_as_percent_of_the_mean_size": 7.0, "mean_absolute_difference_in_changes_between_members_as_percent_of_their_mean_size": 9.8}}}]}